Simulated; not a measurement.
{"formula": "Mg3MoO6", "space_group": "R3", "property": "lattice thermal conductivity", "of": {"temperature_K": 300}, "method": {"name": "the phonons' Boltzmann equation with three-phonon, four-phonon and isotope scattering, and wave-like tunnelling between branches, on forces from r²SCAN", "program": "The DFT code, phono3py 4.13 and FourPhonon 1.3, with our own scripts for the force constants", "known_error": "In our test of r²SCAN near 300 K on 44 crystals that are bonded in three dimensions, it lay typically 13% above single crystals' measured values and 50% above polycrystals', and one in ten was off by a factor of 2."}, "notes": ["The crystal is taken as perfectly ordered, and any mixing of its elements on one kind of site, as in a solid solution, would usually lower the conductivity, and greatly if their masses differ widely.", "The conductivity is a mean over directions, for the perfect lattice as it is at 0 K, whether or not that survives to this temperature.", "The force constants were fitted to the forces in 142 randomly displaced supercells, with Born charges found by perturbation theory with r²SCAN.", "The strongest bonds set the cubic forces' share, which says little of a loosely held atom.", "The carriers' medians are weighted by the heat that each mode carries, and that of the free path needn't be the product of the other two. These medians follow whichever modes still carry the heat, so more scattering can raise them.", "Branches are counted from the lowest at each wavevector.", "The phonons' mesh has 1,089 wavevectors, and a listed mode's share of the heat is that of all its equivalent wavevectors together. The modes nearest Γ also stand for the longer waves that the mesh misses, so their shares, and those of the lowest frequencies, depend on the mesh.", "Tunnelling between branches is in the conductivity, and is left out of the shares of the heat and of the medians.", "The grains' walls are taken to scatter every phonon. The values by axis within one grain have the bulk crystal's tunnelling.", "An element's sites are numbered in the order in which the structure lists them.", "Wavevectors q are in the reciprocal axes of the conventional cell.", "The remaining notes are on the crystal's structure and ground state.", "The gap in r²SCAN is typically 20 to 30% too narrow, by our tests."], "values": {"conductivity_W_per_m_K": 6.5, "conductivity_by_axis_W_per_m_K": {"a": 6.7, "b": 6.7, "c": 6.1}, "isotopically_pure_conductivity_W_per_m_K": 6.6, "conductivity_in_100_nm_grains_W_per_m_K": 4.5, "conductivity_by_axis_within_one_100_nm_grain_W_per_m_K": {"a": 4.6, "b": 4.6, "c": 4.1}, "frequency_below_which_heat_is_carried_in_100_nm_grains_cm-1": {"50%": 101, "90%": 270}, "percent_of_heat_by_the_lowest_three_branches_in_100_nm_grains": 82, "lattice_thermal_diffusivity_mm2_per_s": 2.2, "isochoric_heat_capacity_MJ_per_m3_K": 2.92, "heat_carriers": {"median_free_path_nm": 37, "median_speed_km_per_s": 4.1, "median_lifetime_ps": 7.2, "percent_of_heat_capacity_that_carries_half_the_heat": 0.6}, "frequency_below_which_heat_is_carried_cm-1": {"50%": 81, "90%": 208}, "percent_of_heat_by_frequency_cm-1": {"0 to 50": 21, "50 to 100": 41, "100 to 150": 24, "150 to 200": 3, "200 to 250": 3, "250 to 300": 3, "300 to 350": 2, "over 350": 3}, "percent_of_heat_by_branch": {"1": 24, "2": 36, "3": 28, "4": 1, "5": 1, "6": 1, "7 to 30": 8}, "modes_that_carry_the_most_heat": [{"branch": 3, "at": "q = (1/11, 0, 0)", "equivalent_wavevectors": 6, "frequency_cm-1": 56, "speed_km_per_s": 7.9, "lifetime_ps": 21, "percent_of_heat": 7.5}, {"branch": 2, "at": "q = (1/11, 0, 1/3)", "equivalent_wavevectors": 6, "frequency_cm-1": 48, "speed_km_per_s": 4.5, "lifetime_ps": 35, "percent_of_heat": 4.2}, {"branch": 2, "at": "q = (1/11, 0, 0)", "equivalent_wavevectors": 6, "frequency_cm-1": 32, "speed_km_per_s": 4.7, "lifetime_ps": 32, "percent_of_heat": 4.1}, {"branch": 1, "at": "q = (1/11, 0, 0)", "equivalent_wavevectors": 6, "frequency_cm-1": 28, "speed_km_per_s": 4.3, "lifetime_ps": 39, "percent_of_heat": 4.1}, {"branch": 1, "at": "q = (0, 1/11, 1/3)", "equivalent_wavevectors": 6, "frequency_cm-1": 47, "speed_km_per_s": 4.5, "lifetime_ps": 29, "percent_of_heat": 3.6}, {"branch": 3, "at": "q = (0, 0, 1/3)", "equivalent_wavevectors": 2, "frequency_cm-1": 62, "speed_km_per_s": 7.5, "lifetime_ps": 21, "percent_of_heat": 3.1}, {"branch": 3, "at": "q = (1/11, 0, 1/3)", "equivalent_wavevectors": 6, "frequency_cm-1": 82, "speed_km_per_s": 7.3, "lifetime_ps": 8.4, "percent_of_heat": 2.6}, {"branch": 2, "at": "q = (0, 1/11, 1/3)", "equivalent_wavevectors": 6, "frequency_cm-1": 48, "speed_km_per_s": 4.4, "lifetime_ps": 18, "percent_of_heat": 2.0}], "heat_capacity_weighted_anharmonic_linewidth_percent_of_frequency": 2.0, "cubic_forces_at_classical_thermal_displacements_percent_of_harmonic": 16, "four_phonon_percent_of_heat_carrying_phonons_scattering": 5, "tunnelling_percent_of_conductivity": 7}, "structure": {"cell": {"a": 5.125, "c": 13.8}, "sites": [["Mg", "3a", 0, 0, 0], ["Mg", "3a", 0, 0, 0.2163], ["Mg", "3a", 0, 0, 0.505], ["Mo", "3a", 0, 0, 0.7085], ["O", "9b", 0.034, 0.3337, 0.7737], ["O", "9b", 0.0453, 0.6736, 0.2799]], "relaxed_in": "r²SCAN", "starting_structure": "a calculated one from the Alexandria database"}, "ground_state": {"method": "r²SCAN", "program": "dft", "energy_above_hull_meV_per_atom": 44, "magnetic_order": "none"}, "notes_on_the_results": {"notes": ["The conductivity would be 5% higher without four-phonon scattering, and unchanged in the relaxation-time approximation.", "Our own correction for the longest sound waves, which phono3py's mesh samples poorly, gives 14% of the conductivity.", "Tunnelling isn't calculated again for the mean values without four-phonon scattering, with one isotope of each element and in grains, but is held at 0.46 W/(m K).", "By the fitted force constants, the lowest optical mode at Γ is 205 cm⁻¹, moving the atoms mostly along c, with 70% of its kinetic energy on Mg (61% on Mg1) and 25% on Mo; and the lowest mode of the waves that double the cell, at q = (0, 1/2, 1), is 121 cm⁻¹, with 59% of its kinetic energy on Mo, 21% on O (11% on O1 and 10% on O2) and 20% on Mg (13% on Mg1).", "A separate calculation of its harmonic spectrum, by frozen waves, found no imaginary mode at its own wavevectors."]}, "run_times": {"this_property": ["Drawing of randomly displaced supercells: 2 s on 4 vCPUs (AMD EPYC).", "r²SCAN single point, 124 runs: from 8 s (30 atoms, 9 k-points) to 28 s (50 atoms, 9 k-points) on 4 vCPUs (AMD EPYC), summing to 34 min.", "r²SCAN single point, 22 runs (50 atoms, 12 k-points): 7 to 13 s each on 16 vCPUs (AMD EPYC), summing to 3.8 min.", "r²SCAN DFPT permittivity and Born charges with their ground state (10 atoms, 162 k-points, further k-points of its own for the field's response): 9 s on 16 vCPUs (AMD EPYC).", "phono3py and FourPhonon, phonon Boltzmann transport with three-phonon scattering and randomly sampled four-phonon processes, after a fit of force constants to given forces (10 atoms, 1,089 three-phonon q-points): 3.9 min on 16 vCPUs (Intel Xeon).", "Together these used 4.3 vCPU-hours."]}}